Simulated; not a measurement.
{"material": "amorphous AlPO₄", "nominal_atomic_percent": {"Al": 16.67, "O": 66.67, "P": 16.67}, "how_its_cells_were_made": "The learned potential PET-MAD-S 1.6 cooled 6 melts of about 102 atoms (starting temperature 3200 to 4300 K) at 70 to 94 K/ps, with its pressure corrected to DFT's, to 45% of their starting temperature, and then to 300 K in a few ps. VASP, in r²SCAN+rVV10 without spin, then relaxed each glass's atoms and volume at 0 K. Springs kept the hot anions from pairing. So fast a quench leaves more disorder than a real glass has, and the composition may really crystallise or unmix.", "cell": "Number 4 of 6. One cell's values scatter about the glass's.", "atoms_in_the_cell": {"Al": 17, "O": 68, "P": 17}, "structure": {"method": "A learned potential's quench, last relaxed in r²SCAN+rVV10 by our DFT code.", "cubic_cell_side_angstrom": 11.01, "positions_angstrom": {"Al": [[1.44, 8.83, 3.75], [2.27, 6.91, 0.67], [4.8, 4.78, 7.74], [9.42, 0.43, 8.84], [9.3, 10.62, 3.66], [5.92, 8.49, 0.93], [0.62, 4.76, 10.11], [8.71, 7.56, 0.0], [6.89, 10.23, 9.99], [9.44, 5.46, 4.67], [4.52, 0.39, 10.69], [1.38, 4.45, 2.0], [7.56, 5.98, 7.13], [7.17, 1.87, 10.38], [1.82, 9.92, 10.57], [5.31, 6.82, 5.4], [5.05, 1.78, 3.56]], "O": [[4.67, 0.25, 2.92], [8.63, 0.36, 5.16], [6.81, 1.84, 1.09], [2.49, 7.5, 4.21], [0.95, 5.57, 0.67], [1.32, 3.16, 9.75], [10.71, 6.59, 5.2], [7.5, 7.76, 7.29], [1.0, 7.94, 2.15], [10.53, 7.83, 7.37], [6.5, 1.38, 6.09], [1.69, 6.88, 6.69], [5.18, 3.08, 7.39], [8.26, 0.23, 2.36], [8.47, 9.0, 3.92], [3.24, 10.77, 0.92], [2.55, 10.06, 3.21], [10.78, 9.73, 3.04], [2.46, 10.25, 6.96], [4.28, 2.13, 0.15], [8.8, 2.71, 2.24], [8.32, 0.49, 10.18], [10.76, 1.51, 8.65], [7.46, 8.68, 10.68], [6.96, 9.97, 6.23], [10.01, 7.64, 9.76], [6.81, 1.91, 3.55], [5.15, 8.28, 6.5], [4.55, 8.89, 2.15], [0.85, 4.42, 6.68], [9.55, 9.74, 8.51], [1.37, 0.72, 10.36], [0.68, 8.85, 5.39], [5.33, 5.21, 9.33], [8.28, 5.83, 0.07], [3.44, 10.69, 9.33], [3.3, 6.41, 2.07], [2.24, 1.52, 8.14], [0.29, 9.85, 0.58], [9.64, 8.16, 1.38], [0.9, 9.23, 9.04], [5.43, 6.92, 0.16], [10.34, 1.33, 3.63], [8.4, 5.19, 5.94], [4.4, 2.12, 5.17], [9.95, 4.35, 9.99], [8.26, 0.79, 7.57], [5.93, 0.91, 9.64], [6.65, 7.4, 4.49], [0.22, 3.16, 2.12], [5.62, 10.11, 0.22], [4.23, 5.86, 4.4], [3.16, 5.11, 7.47], [5.83, 5.7, 6.69], [7.65, 3.51, 10.15], [2.64, 3.65, 1.12], [2.51, 8.4, 10.96], [5.0, 4.49, 0.65], [1.14, 5.78, 8.81], [8.7, 6.5, 3.44], [3.24, 5.87, 10.51], [8.1, 5.42, 8.66], [1.92, 5.09, 3.56], [4.53, 3.05, 2.54], [6.15, 9.52, 8.49], [4.45, 0.71, 7.29], [9.97, 3.86, 4.1], [7.11, 7.88, 2.11]], "P": [[1.13, 1.74, 9.3], [0.41, 7.55, 6.1], [1.65, 5.39, 7.41], [7.65, 1.62, 2.32], [3.75, 10.18, 2.28], [5.07, 1.89, 6.51], [7.76, 7.71, 3.48], [8.49, 4.79, 9.98], [2.99, 6.22, 3.56], [10.89, 8.92, 1.68], [6.4, 8.8, 7.2], [4.09, 3.27, 1.1], [4.73, 5.71, 10.65], [7.67, 0.34, 6.28], [10.16, 2.73, 3.12], [10.57, 8.63, 8.76], [3.06, 0.15, 7.9]]}}, "density": {"method": "The volume that VASP's r²SCAN+rVV10 gave after the learned potential's quench.", "known_error": "It was 4% from the measured density (root mean square) in 45 oxide glasses and dense films.", "g_per_cm3": 2.58}, "thermal_conductivity": {"method": "Calculated by the harmonic theory of Allen and Feldman, in r²SCAN+rVV10 without spin, by our plane-wave PAW DFT code. That relaxed the cell's atoms again at its volume, to 0.003 eV/Å, and found its force constants by perturbation theory, at 500 eV and Γ. They were interpolated to 4×4×4 wavevectors, with the long-ranged forces of the Born charges. A mode's diffusivity sums its couplings to the others by the heat flux, and we gave that sum's delta function a Gaussian's standard deviation of 1.5 meV, which is four spacings of the lower half of the modes. The modes have Bose–Einstein statistics, and the structure is frozen at every temperature. Anharmonicity, the long free paths of sound waves, any electrons' heat and a film's interfaces are left out.", "known_error": "It usually reads low, and it failed its check on films. For about 55 bulk oxide glasses at room temperature, it gave a median 0.8 of the measured value, and 0.65 to 1.1 for eight in ten. About a quarter of those were measured as diffusivities, which we multiplied by our own heat capacities. For 19 oxide and nitride films the median was 0.8 too, but that range was 0.5 to 1.6, and it predicted the changes between one laboratory's films no better than assuming none. In–Zn and In–Ga–Zn oxides read 0.45 to 0.75, and no oxide of Hf or Zr could be checked. Other temperatures are nearly unchecked, and the cold values can be much lower still, as Si₃N₄'s was at 100 K.", "at_300_k_w_per_m_k": 0.873, "along_x_y_and_z_at_300_k_w_per_m_k": [0.823, 0.967, 0.83], "by_temperature_w_per_m_k": {"100 K": 0.434, "150 K": 0.603, "200 K": 0.722, "250 K": 0.808, "300 K": 0.873, "400 K": 0.963, "500 K": 1.02, "600 K": 1.06}}, "dielectric_response": {"method": "Perturbation theory in r²SCAN+rVV10 by our DFT code, on a shifted 2×2×2 mesh, with the ions' part from the harmonic modes at Γ. One soft mode can dominate that part in a cell.", "known_error": "These weren't themselves checked against measurements. In 356 oxide cells both constants were a median 2% above those of a method in VASP, whose static constant erred by about 25% against measured oxides. That one was 1.6 to 1.8 times too high for five of nine films with much La or Zr, and only 0.4 to 0.6 of the four highest measured constants, those of Nb₂O₅, SrTa₂O₆, LaLuO₃ and a bismuth borate.", "electronic_dielectric_constant": 2.34, "static_dielectric_constant": 5.08, "mean_born_charges_e": {"Al": 2.87, "O": -1.6, "P": 3.53}}, "run_times": ["r²SCAN+rVV10 relaxation, perturbation theory with a field and Allen–Feldman sums in our DFT code (102 atoms): 480 s on 16 vCPUs (AMD EPYC)."]}